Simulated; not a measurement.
{"formula": "SO2", "space_group": "Aea2", "property": "orbital make-up of the electronic states", "method": {"name": "r²SCAN+rVV10, with Löwdin's projections of the states", "program": "our DFT code", "known_error": "In our tests on 61 crystals, our DFT code and VASP agreed within 0.05 eV on a centre and 1 point on a share nine times in ten, but another choice of orbitals often changes a share by 10 to 60% of itself, and typically moves a centre by 0.1 eV, or by 0.3 for an early metal's d and 0.7 for a metal's p."}, "notes": ["Our DFT code projects the states on free atoms' orbitals, made orthogonal by Löwdin's method, and our own script averages over energy, so counts and shares are approximate.", "A shell's centre is the mean energy of the middle 80% of its filled states, over all its element's atoms, and its marks are the means around their 10% and 90% points. Its count includes its share of the bonds, so a formally empty shell has one too.", "What a shell has below the lowest energy that is counted, as in the 2s bands of N, O and F, is left out, so its count can be short.", "Energies are from the valence-band top, and states are counted down to −12 eV. A shell may have gaps between its marks, so its centre is a mean and needn't be a level. Weight in a distant band can pull a mark far out, and the centre too.", "The shares of the highest filled and the lowest empty state are means over any states that are degenerate with them. Those within 0.3 eV can differ, since a flatter band nearby can outweigh that state.", "The rest of the states lies in shells that aren't named, such as most elements' outer s, or in no orbital, as between the atoms.", "The remaining notes are on the crystal's structure and ground state.", "In a crystal of molecules, the gap in r²SCAN+rVV10 was typically 35 to 45% narrower than by G₀W₀ in our tests."], "values": {"filled_shells": {"S 3p": {"electrons_per_atom": 2.2, "centre_eV": -4.87, "lower_mark_eV": -6.6, "upper_mark_eV": -1.9}, "O 2p": {"electrons_per_atom": 4.7, "centre_eV": -3.12, "lower_mark_eV": -6.5, "upper_mark_eV": -0.8}}, "shares_within_0.3_eV_of_the_valence_band_top_percent": {"O 2p": 63, "S 3p": 13, "the rest": 25}, "shares_within_0.3_eV_of_the_conduction_band_bottom_percent": {"S 3p": 54, "O 2p": 42, "the rest": 4}, "shares_of_the_highest_filled_state_percent": {"O 2p": 61, "S 3p": 13, "the rest": 27}, "shares_of_the_lowest_empty_state_percent": {"S 3p": 55, "O 2p": 41, "the rest": 4}}, "structure": {"cell": {"a": 5.861, "b": 5.793, "c": 5.995}, "sites": [["S", "4a", 0, 0, 0], ["O", "8b", 0.1438, 0.1538, 0.127]], "relaxed_in": "r²SCAN+rVV10", "starting_structure": "a measured one from the Crystallography Open Database"}, "ground_state": {"method": "r²SCAN+rVV10", "program": "our DFT code", "energy_above_hull_meV_per_atom": 0, "magnetic_order": "none"}, "notes_on_the_results": {"notes": ["The remaining notes are on the crystal's structure and ground state.", "Its volume ends 8% smaller than in the measured structure from which it began. The calculation leaves out thermal and zero-point expansion."]}, "run_times": {"this_property": ["Our DFT code, r²SCAN+rVV10 single point with density of states (6 atoms, 180 k-points, 1,690-point k-mesh for the density of states): 9 s on 16 vCPUs (AMD EPYC)."]}}